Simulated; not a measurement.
{"formula": "ScRuSi", "space_group": "Pnma", "property": "electric field gradients and quadrupole couplings", "method": {"name": "r²SCAN", "program": "dft", "known_error": "In our tests on 74 crystals, 83 quadrupole couplings of various elements lay typically 10% from the measured ones, and within 25% four times in five, though small ones can be far off."}, "notes": ["The gradients are for atoms at rest. Vzz is the tensor's principal value of largest size. A coupling is the size of eQVzz/h, for the isotope's tabulated quadrupole moment Q (Stone, IAEA, INDC(NDS)-0833, 2021).", "The remaining notes are on the crystal's structure and ground state.", "A real form can lie above another if it is made at high pressure or temperature. DFT can also misrank two forms, as r²SCAN puts rutile above anatase, and hcp Co above bcc."], "caution": "Some of these results are doubtful; see the notes after them.", "values": {"sites": {"Sc": {"Vzz_1e21_V_per_m2": -1.39, "asymmetry": 0.53, "Vzz_axis": "towards a neighbouring Ru", "isotope": "45Sc", "quadrupole_coupling_size_MHz": 7.42, "highest_NQR_line_MHz": 1.54}, "Ru": {"Vzz_1e21_V_per_m2": 4.04, "asymmetry": 0.31, "isotope": "101Ru", "quadrupole_coupling_size_MHz": 45.0, "highest_NQR_line_MHz": 13.2}, "Si": {"Vzz_1e21_V_per_m2": 2.48, "asymmetry": 0.04}}}, "structure": {"cell": {"a": 6.65, "b": 4.157, "c": 6.924}, "sites": [["Sc", "4c", 0.0079, 0.25, 0.1875], ["Ru", "4c", 0.3433, 0.25, 0.9387], ["Si", "4c", 0.2036, 0.25, 0.611]], "relaxed_in": "r²SCAN", "starting_structure": "a calculated one from the Materials Project"}, "ground_state": {"method": "r²SCAN", "program": "dft", "energy_above_hull_meV_per_atom": 32, "magnetic_order": "none"}, "notes_on_the_results": {"notes": ["At Ru and Si, a coarser mesh of k-points may change the gradient by up to a quarter, or by 0.04 × 10²¹ V/m² where it is small.", "The remaining notes are on the crystal's structure and ground state.", "The crystal lies 32 meV per atom above another structure of this formula, one from the Materials Project in space group P-62m."]}, "run_times": {"this_property": ["r²SCAN single point with electric field gradients (12 atoms, 980 k-points): 13 s on 16 vCPUs (AMD EPYC).", "r²SCAN single point with electric field gradients (12 atoms, 450 k-points): 21 s on 4 vCPUs (AMD EPYC).", "Together these used 4.9 vCPU-minutes."]}}